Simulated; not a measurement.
{"formula": "Mg3Hf2TaN6", "space_group": "C2/m", "property": "relaxed structure and formation energy", "method": {"name": "r²SCAN", "program": "dft", "known_error": "On compounds other than oxides and halides in our tests, it missed measured formation enthalpies by 0.06 eV per atom and volumes by 1.6% on average. Its competing phases and elements may have used any of our builds. Put on one zero, their energies agreed within 0.13 meV per atom in nine of ten, but about one magnetic run in fifty ended in another state."}, "notes": ["A learned potential took the relaxation's first steps, and DFT finished it. No distortion of lower symmetry was looked for, except any that an order of spins or orbitals brings, so the crystal may be unstable against one.", "The values with spin–orbit coupling rest on a further run, with no atom moved. All the others leave it out.", "The hull is built from a list of measured and predicted phases of these elements, in the same method. Most of those were relaxed by a learned potential and then loosely by DFT, which in a few left the potential's cell as it was.", "In our tests the cohesive energies of 22 transition metals missed by 0.4 eV per atom on average, and a compound carries its elements' errors in proportion.", "The states at the Fermi level are averaged over about 0.1 eV.", "A label such as Mg1 counts that element's sites, in the structure's order.", "The formation energy is relative to hcp Mg, hcp Hf, bcc Ta and N₂ molecules.", "Our list of phases has no other structure of this formula, so none was compared."], "values": {"formation_energy_eV_per_atom": -1.524, "energy_above_hull_meV_per_atom": 50, "cohesive_energy_eV_per_atom": 6.07, "band_gap_eV": 0.0, "states_at_fermi_level_per_eV_per_atom": 0.15, "unenhanced_sommerfeld_coefficient_mJ_per_K2_per_mol_of_atoms": 0.35, "density_g_per_cm3": 8.82, "volume_Å3_per_atom": 10.9, "magnetic_order": "none", "formation_energy_with_spin_orbit_eV_per_atom": -1.522, "band_gap_with_spin_orbit_eV": 0.0, "states_at_fermi_level_with_spin_orbit_per_eV_per_atom": 0.15, "dimensions_of_bonding": 3, "is_polar": false, "nearest_neighbours_Å": {"Ta–N": 2.14, "Hf–N": 2.19, "Mg–N": 2.22}, "neighbours": {"Mg1 and Mg2": "6 N at 2.22 to 2.30 Å [MgN₆ octahedron]", "Hf": "6 N (2 at 2.19, 1 at 2.20 and 3 at 2.21 Å), 6 Mg (3 at 3.13, 2 at 3.14 and 1 at 3.15 Å), 2 Ta at 3.13 Å and 4 Hf (2 at 3.13 and 2 at 3.15 Å) [HfN₆ octahedron]", "Ta": "6 N (2 at 2.14 and 4 at 2.17 Å), 4 Hf at 3.13 Å, 6 Mg (4 at 3.13 and 2 at 3.14 Å) and 2 Ta at 3.13 Å [TaN₆ octahedron]", "N1": "1 Ta at 2.14 Å, 2 Hf at 2.21 Å and 3 Mg (2 at 2.23 and 1 at 2.30 Å)", "N2": "3 Hf (2 at 2.19 and 1 at 2.21 Å) and 3 Mg at 2.24 Å", "N3": "2 Ta at 2.17 Å, 1 Hf at 2.20 Å and 3 Mg (1 at 2.22 and 2 at 2.27 Å)"}, "shortest_distances_of_other_pairs_Å": {"Mg–Mg": 3.13}, "lowest_mixture_of_other_formulas": [{"formula": "MgHfN2", "space_group": "I4_1/amd", "share_of_atoms": 0.667, "formation_energy_eV_per_atom": -1.68, "structure_is_by_analogy": true}, {"formula": "Mg2TaN3", "space_group": "C2/m", "share_of_atoms": 0.167, "formation_energy_eV_per_atom": -1.323, "structure_is_by_analogy": true}, {"formula": "MgTa2N3", "space_group": "P6_3/mcm", "share_of_atoms": 0.167, "formation_energy_eV_per_atom": -1.404, "structure_is_from": "the Materials Project"}], "energy_above_that_mixture_meV_per_atom": 50}, "structure": {"cell": {"a": 13.662, "b": 3.132, "c": 6.279, "beta": 103.21}, "sites": [["Mg", "2a", 0, 0, 0], ["Mg", "4i", 0.334, 0, 0.6681], ["Hf", "4i", 0.334, 0, 0.1673], ["Ta", "2c", 0, 0, 0.5], ["N", "4i", 0.1609, 0, 0.5829], ["N", "4i", 0.1681, 0, 0.0777], ["N", "4i", 0.4993, 0, 0.261]], "relaxed_in": "r²SCAN", "before_relaxation": {"source": "a calculated one from the Alexandria database", "space_group": "C2/m", "cell": {"a": 13.73, "b": 3.149, "c": 6.313, "beta": 103.25}, "sites": [["Mg", "2a", 0, 0, 0], ["Mg", "4i", 0.3338, 0, 0.6682], ["Hf", "4i", 0.334, 0, 0.1672], ["Ta", "2c", 0, 0, 0.5], ["N", "4i", 0.1611, 0, 0.5835], ["N", "4i", 0.1685, 0, 0.0773], ["N", "4i", 0.4992, 0, 0.2608]]}}, "notes_on_the_results": {"notes": ["Through its 6 N, Mg1 shares edges with 6 Mg, 4 Hf and 2 Ta, and corners with 2 Hf and 4 Ta. Through its 6 N, Mg2 shares edges with 6 Mg, 4 Hf and 2 Ta, and corners with 5 Hf and 1 Ta. Through its 6 N, Hf shares edges with 6 Mg, 4 Hf and 2 Ta, and corners with 6 Mg. Through its 6 N, Ta shares edges with 6 Mg, 4 Hf and 2 Ta, and corners with 6 Mg.", "No lower state came from starting with parallel spins.", "Its Fermi level lies about 1.1 eV above a gap of about 1.0 eV, with 1 electron between them for every 12 atoms."]}, "run_times": {"relaxation_and_ground_state": ["The learned potential PET-MAD, first guess at the structure, which DFT may not use (12 atoms): 14 s on 4 vCPUs (AMD EPYC).", "r²SCAN single point, 2 runs (12 atoms): 13 s (80 k-points, spin-polarised) and 13 s (288 k-points, light settings) on 4 vCPUs (AMD EPYC).", "r²SCAN single point, 3 runs (12 atoms): from 10 s to 10 s (both of those: 288 k-points, spin-polarised, light settings) on 16 vCPUs (AMD EPYC), summing to 30 s.", "r²SCAN relaxation (12 atoms, 288 k-points, 6 steps): 9 s on 16 vCPUs (AMD EPYC).", "r²SCAN single point with band energies (12 atoms, 405 k-points, bands at 477 k-points): 14 s on 16 vCPUs (AMD EPYC).", "r²SCAN single point with density of states (12 atoms, 162 k-points, 1,296-point k-mesh for the density of states): 12 s on 16 vCPUs (AMD EPYC).", "r²SCAN+SOC single point with density of states (12 atoms, 162 k-points, 1,296-point k-mesh for the density of states): 44 s on 16 vCPUs (AMD EPYC).", "Together these used 32 vCPU-minutes."]}}